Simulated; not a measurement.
{"material": "amorphous Hf₅₂Ti₄₈ oxide", "nominal_atomic_percent": {"Hf": 17.33, "O": 66.67, "Ti": 16.0}, "how_its_cells_were_made": "The learned potential PET-MAD-S 1.6 cooled 6 melts of about 100 atoms (starting temperature 3800 to 4100 K) at 85 to 91 K/ps, with its pressure corrected to DFT's, to 45% of their starting temperature, and then to 300 K in a few ps. VASP, in r²SCAN+rVV10 without spin, then relaxed each glass's atoms and volume at 0 K. Springs kept the hot anions from pairing. So fast a quench leaves more disorder than a real glass has, and the composition may really crystallise or unmix.", "cells": 6, "density": {"method": "The volume that VASP's r²SCAN+rVV10 gave after the learned potential's quench.", "known_error": "It was 4% from the measured density (root mean square) in 45 oxide glasses and dense films.", "g_per_cm3": 7.0}, "thermal_conductivity": {"method": "Calculated by the harmonic theory of Allen and Feldman, in r²SCAN+rVV10 without spin, by our plane-wave PAW DFT code. That relaxed each cell's atoms again at its volume, to 0.003 eV/Å, and found its force constants by perturbation theory, at 500 eV and Γ. They were interpolated to 4×4×4 wavevectors, with the long-ranged forces of the Born charges. A mode's diffusivity sums its couplings to the others by the heat flux, and we gave that sum's delta function a Gaussian's standard deviation of 1.2 meV, which is four spacings of the lower half of the modes. The modes have Bose–Einstein statistics, and the structure is frozen at every temperature. Anharmonicity, the long free paths of sound waves, any electrons' heat and a film's interfaces are left out.", "known_error": "It usually reads low, and it failed its check on films. For about 55 bulk oxide glasses at room temperature, it gave a median 0.8 of the measured value, and 0.65 to 1.1 for eight in ten. About a quarter of those were measured as diffusivities, which we multiplied by our own heat capacities. For 19 oxide and nitride films the median was 0.8 too, but that range was 0.5 to 1.6, and it predicted the changes between one laboratory's films no better than assuming none. In–Zn and In–Ga–Zn oxides read 0.45 to 0.75, and no oxide of Hf or Zr could be checked. Other temperatures are nearly unchecked, and the cold values can be much lower still, as Si₃N₄'s was at 100 K.", "numerical_tests": "In tests on three to fourteen oxide cells each, other k-points, a higher cutoff or HSE06 moved the value at 300 K by under 2%. Twice the atoms moved Al₂O₃'s by 2%, and SiO₂'s by −1 ± 8%. VASP's force constants, with our own sum, agreed within 3% in two cells.", "cautions": ["Some of these results are doubtful; see the notes after them."], "at_300_k_w_per_m_k": 0.925, "its_standard_error_over_the_cells": 0.02, "by_cell_at_300_k_w_per_m_k": {"1": 0.968, "2": 0.954, "3": 0.938, "4": 0.924, "5": 0.817, "6": 0.946}, "thermal_diffusivity_at_300_k_mm2_per_s": 0.352, "by_temperature_w_per_m_k": {"100 K": 0.413, "150 K": 0.598, "200 K": 0.741, "250 K": 0.847, "300 K": 0.925, "400 K": 1.02, "500 K": 1.08, "600 K": 1.11}, "notes_on_the_results": {"cautions": ["In cells 2 and 6, some interpolated modes away from Γ are imaginary, and are left out."]}}, "minimum_thermal_conductivity": {"method": "Cahill and Pohl's formula, for comparison, with the speeds of sound from Voigt's averages of VASP's r²SCAN+rVV10 elastic constants. For those a learned potential proposed how the ions follow a strain.", "known_error": "For about 75 oxides and nitrides, the value at 300 K was a median 1.0 times the measured one, and 0.7 to 1.6 for eight in ten. Such cells' Young's moduli average about a fifth under the measured ones, so the speeds are probably a tenth low.", "longitudinal_and_transverse_speeds_km_per_s": [5.06, 2.55], "at_300_k_w_per_m_k": 0.97, "at_high_temperature_w_per_m_k": 1.1}, "thermodynamics": {"method": "Our harmonic sums over the same r²SCAN+rVV10 modes of our DFT code, at constant volume.", "known_error": "They weren't checked against measurements. They leave out anharmonicity, expansion, the glass transition and the configurational entropy.", "heat_capacity_j_per_g_k": {"100 K": 0.146, "150 K": 0.226, "200 K": 0.29, "250 K": 0.339, "300 K": 0.375, "400 K": 0.421, "500 K": 0.448, "600 K": 0.464}, "vibrational_entropy_at_300_k_j_per_k_and_mole_of_atoms": 18.8, "zero_point_energy_mev_per_atom": 71.3}, "vibrations": {"method": "Our sums over the same harmonic r²SCAN+rVV10 modes and Allen–Feldman diffusivities of our DFT code, with the cells pooled. A participation ratio is 1 where all atoms share a mode's energy equally.", "known_error": "They weren't checked against measurements. In four cells of various glasses, VASP's wavenumbers agreed within about 5 cm⁻¹ (root mean square). So small a cell describes the lowest band poorly, and overstates a localised mode's participation ratio.", "columns": ["per cent of the modes", "their mean diffusivity in mm²/s", "per cent of the conductivity at 300 K", "their mean participation ratio at Γ", "per cent of the infrared intensity at Γ, by the Born charges of every cell"], "by_wavenumber_per_cm": {"0 to 50": [1.6, 0.918, 5.4, 0.19, 0.2], "50 to 100": [6.6, 0.48, 12.1, 0.2, 0.8], "100 to 150": [8.5, 0.382, 12.1, 0.25, 1.7], "150 to 200": [8.0, 0.344, 9.9, 0.37, 3.6], "200 to 250": [7.9, 0.329, 9.0, 0.4, 6.5], "250 to 300": [7.8, 0.327, 8.5, 0.4, 8.7], "300 to 350": [7.7, 0.328, 7.9, 0.41, 10.3], "350 to 400": [7.3, 0.324, 7.0, 0.41, 11.4], "400 to 450": [7.4, 0.32, 6.5, 0.4, 11.1], "450 to 500": [7.3, 0.308, 5.7, 0.37, 10.9], "500 to 550": [6.6, 0.283, 4.4, 0.35, 9.8], "550 to 600": [5.7, 0.285, 3.4, 0.32, 7.6], "600 to 650": [4.6, 0.3, 2.6, 0.31, 5.2], "650 to 700": [3.1, 0.33, 1.7, 0.32, 3.3], "700 to 750": [2.9, 0.341, 1.5, 0.28, 2.5], "750 to 800": [3.1, 0.277, 1.1, 0.23, 2.4], "800 to 850": [2.2, 0.24, 0.6, 0.15, 1.8], "850 to 900": [1.2, 0.211, 0.3, 0.09, 1.4], "900 to 950": [0.5, 0.132, 0.1, 0.04, 0.5], "950 to 1000": [0.1, 1.15, 0.1, 0.04, 0.4]}}, "dielectric_response": {"method": "Perturbation theory in r²SCAN+rVV10 by our DFT code, on a shifted 2×2×2 mesh, with the ions' part from the harmonic modes at Γ. One soft mode can dominate that part in a cell, so these are medians over every cell.", "known_error": "These weren't themselves checked against measurements. In 356 oxide cells both constants were a median 2% above those of a method in VASP, whose static constant erred by about 25% against measured oxides. That one was 1.6 to 1.8 times too high for five of nine films with much La or Zr, and only 0.4 to 0.6 of the four highest measured constants, those of Nb₂O₅, SrTa₂O₆, LaLuO₃ and a bismuth borate.", "electronic_dielectric_constant": 5.0, "static_dielectric_constant": 26.3, "mean_born_charges_e": {"Hf": 5.27, "O": -2.56, "Ti": 5.01}}, "run_times": ["r²SCAN+rVV10 relaxation, perturbation theory with a field and Allen–Feldman sums in our DFT code, 6 runs (99 to 102 atoms): 599 to 716 s each on 16 vCPUs (AMD EPYC)."]}